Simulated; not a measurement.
{"formula": "Hf6FeAl2", "space_group": "P-62m", "property": "altermagnetism and spin splitting", "method": {"name": "r²SCAN", "program": "dft", "known_error": "Its classing of a given order agreed with a second analysis for all 137 antiferromagnets in our tests, so it is as sure as the calculated order and structure."}, "notes": ["The values leave out spin–orbit coupling.", "The remaining notes are on the crystal's structure and ground state.", "r²SCAN puts the magnetic metals Cr, Fe and Co too low in energy beside many of their compounds, so one that has been made can seem unstable, most of all where that element is among its competing phases.", "r²SCAN can give a metal moments that are too large, or that the real one lacks, and can choose the wrong order."], "structure": {"cell": {"a": 7.852, "c": 3.283}, "sites": [["Hf", "3f", 0.3933, 0, 0], ["Hf", "3g", 0.7482, 0, 0.5], ["Fe", "1a", 0, 0, 0], ["Al", "2d", "1/3", "2/3", 0.5]], "relaxed_in": "r²SCAN", "starting_structure": "a calculated one from the Materials Project"}, "values": {"is_altermagnet": false, "largest_spin_moment_within_a_sphere_μB": 1.27}, "ground_state": {"method": "r²SCAN", "program": "dft", "energy_above_hull_meV_per_atom": 13, "magnetic_order": "antiferromagnetic"}, "notes_on_the_results": {"notes": ["In the calculated order, spins are parallel out to 6.57 Å, and opposed in 2/3 of the Fe–Fe pairs at 7.85 Å and in 2/3 at 8.51 Å. The real crystal's pattern can be another.", "It isn't an altermagnet, since a translation takes one spin's atoms to the other's, which makes the two spins' bands the same at every k-point. None of the orders that were searched is one."]}}